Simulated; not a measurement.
{"formula": "VW2Cr", "space_group": "P4/mmm", "property": "electric field gradients and quadrupole couplings", "method": {"name": "r²SCAN", "program": "dft", "known_error": "In our tests on 74 crystals, 83 quadrupole couplings of various elements lay typically 10% from the measured ones, and within 25% four times in five, though small ones can be far off."}, "notes": ["The gradients are for atoms at rest. Vzz is the tensor's principal value of largest size. A coupling is the size of eQVzz/h, for the isotope's tabulated quadrupole moment Q (Stone, IAEA, INDC(NDS)-0833, 2021).", "Spin–orbit coupling is left out, which can move the gradients at and beside W. In our tests it moved some heavy elements' by next to nothing, and Bi's in Bi₂Se₃ by over half.", "We haven't compared a gradient at W with measurement, so the known error doesn't cover it.", "The remaining notes are on the crystal's structure and ground state.", "r²SCAN puts the magnetic metals Cr, Fe and Co too low in energy beside many of their compounds, so one that has been made can seem unstable, most of all where that element is among its competing phases."], "caution": "Some of these results are doubtful; see the notes after them.", "values": {"sites": {"V": {"Vzz_1e21_V_per_m2": -0.68, "asymmetry": 0.0, "Vzz_axis": "along c", "isotope": "51V", "quadrupole_coupling_size_MHz": 0.855, "highest_NQR_line_MHz": 0.183}, "W": {"Vzz_1e21_V_per_m2": 3.05, "asymmetry": 0.56}, "Cr": {"Vzz_1e21_V_per_m2": 0.91, "asymmetry": 0.0, "isotope": "53Cr", "quadrupole_coupling_size_MHz": 3.31, "highest_NQR_line_MHz": 1.65}}}, "structure": {"cell": {"a": 4.295, "c": 3.039}, "sites": [["V", "1a", 0, 0, 0], ["W", "2e", 0, 0.5, 0.5], ["Cr", "1c", 0.5, 0.5, 0]], "relaxed_in": "r²SCAN", "starting_structure": "a calculated one from the Alexandria database"}, "ground_state": {"method": "r²SCAN", "program": "dft", "energy_above_hull_meV_per_atom": 86, "magnetic_order": "none"}, "notes_on_the_results": {"notes": ["At V, a coarser mesh of k-points changes the gradient by 8%.", "By Löwdin's projections, V's d orbitals hold 3.99 electrons, and dxy + dx²−y² − (dxz + dyz)/2 − dz² is 0.00, with z along the axis of Vzz. These counts move charge from anions to cations, so they compare only between sites with like neighbours, and to about 0.03 electron. A positive imbalance makes Vzz more positive, but uneven p orbitals, which aren't counted, often outweigh it.", "At W and Cr, a coarser mesh of k-points may change the gradient by up to a quarter, or by 0.04 × 10²¹ V/m² where it is small."]}, "run_times": {"this_property": ["r²SCAN single point with electric field gradients (4 atoms, 17,576 k-points): 16 s on 16 vCPUs (Intel Xeon).", "r²SCAN single point with electric field gradients (4 atoms, 7,056 k-points): 17 s on 4 vCPUs (AMD EPYC).", "r²SCAN single point (4 atoms, 3,630 k-points): 16 s on 4 vCPUs (AMD EPYC).", "Together these used 6.5 vCPU-minutes."]}}